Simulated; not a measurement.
{"series": "Permittivity and gap: a (111) superlattice of perovskite SrZrO₃ and BaZrO₃, stress-free", "what_changes": "the number of planes of each", "about": "These values are gathered from the members' own records, and the series may have further members that aren't given here. A pair of members is compared in the methods that have both. The methods disagree on it if two put it in opposite orders, each by more than any stated margin, and it's otherwise too close to tell if one is within that margin. Signs are counted likewise. A percentage is null where the mean size is within the margin. Agreement between methods doesn't show that they're right.", "quantities": [{"quantity": "1000 over the mean static permittivity", "methods_and_checks": [{"for": ["SrZrO₃ alone"], "about": "DFT in VASP at 0 K, in small ordered cells, from structures that the learned potential PET-MAD proposed. Each functional has its own relaxations. A ferroelectric cell's permittivity is that of one frozen domain. So a dopant or strain that makes it more polar can lower it here, and yet raise it at room temperature, by bringing the Curie point nearer. No such permittivity has a check against measurements. Of the checks against measurements that bear on such cells, r²SCAN+rVV10 passed 2 and missed none, as the members' records say."}, {"for": ["3 and 1", "1 and 1", "2 and 2"], "about": "DFT in VASP at 0 K, in small ordered cells, from structures that the learned potential PET-MAD proposed. Each functional has its own relaxations. A ferroelectric cell's permittivity is that of one frozen domain. So a dopant or strain that makes it more polar can lower it here, and yet raise it at room temperature, by bringing the Curie point nearer. No such permittivity has a check against measurements. Of the checks against measurements that bear on such cells, r²SCAN+rVV10 passed 2 and missed none, as the members' records say. None was of a superlattice."}], "members": [{"member": "SrZrO₃ alone", "r²SCAN+rVV10": 29.1, "PBEsol": 26.8, "LDA": 30.5}, {"member": "3 and 1", "note": "By formal charges, its ions' shifts give a polarisation in µC/cm² of 1.3 in r²SCAN+rVV10, 1.4 in PBEsol and 1.5 in the LDA. Its own record lists a doubt.", "r²SCAN+rVV10": 27.2, "PBEsol": 24.9, "LDA": 28.3}, {"member": "1 and 1", "note": "By formal charges, its ions' shifts give a polarisation in µC/cm² of 2.7 in r²SCAN+rVV10, 2.9 in PBEsol and 3 in the LDA. Its own record lists a doubt.", "r²SCAN+rVV10": 25.2, "PBEsol": 23.4, "LDA": 27.0}, {"member": "2 and 2", "note": "Its own record lists a doubt.", "r²SCAN+rVV10": 22.9, "PBEsol": 20.5, "LDA": 25.1}], "agreement": {"margin": 0.4, "all methods": {"on_each_member's_sign": {"agree": 4, "disagree": 0}, "on_each_pair's_order": {"agree": 6, "disagree": 0}}, "PBEsol against r²SCAN+rVV10": {"on_each_member's_sign": {"agree": 4, "disagree": 0}, "on_each_pair's_order": {"agree": 6, "disagree": 0}, "mean_difference": -2.2, "mean_absolute_difference_as_percent_of_the_mean_size": 8.4, "mean_absolute_difference_in_changes_between_members_as_percent_of_their_mean_size": 8.7}, "LDA against r²SCAN+rVV10": {"on_each_member's_sign": {"agree": 4, "disagree": 0}, "on_each_pair's_order": {"agree": 6, "disagree": 0}, "mean_difference": 1.63, "mean_absolute_difference_as_percent_of_the_mean_size": 6.2, "mean_absolute_difference_in_changes_between_members_as_percent_of_their_mean_size": 18.0}}}, {"quantity": "the gap, in eV", "methods_and_checks": [{"for": ["SrZrO₃ alone"], "about": "DFT in VASP at 0 K, in small ordered cells, from structures that the learned potential PET-MAD proposed. Each functional has its own relaxations, but for the hybrids and any G₀W₀, which are on the r²SCAN+rVV10 structures. Of the checks against measurements that bear on such cells, HSE06 passed 1 and missed none, as the members' records say."}, {"for": ["3 and 1", "1 and 1", "2 and 2"], "about": "DFT in VASP at 0 K, in small ordered cells, from structures that the learned potential PET-MAD proposed. Each functional has its own relaxations, but for the hybrids and any G₀W₀, which are on the r²SCAN+rVV10 structures. Of the checks against measurements that bear on such cells, HSE06 passed 1 and missed none, as the members' records say. None was of a superlattice."}], "members": [{"member": "SrZrO₃ alone", "r²SCAN+rVV10": 4.3, "PBEsol": 3.76, "LDA": 3.8, "HSE06": 5.35, "dielectric-dependent hybrid": 5.77}, {"member": "3 and 1", "note": "Its own record lists a doubt.", "r²SCAN+rVV10": 4.18, "PBEsol": 3.64, "LDA": 3.67, "HSE06": 5.23, "dielectric-dependent hybrid": 5.61}, {"member": "1 and 1", "note": "Its own record lists a doubt.", "r²SCAN+rVV10": 4.09, "PBEsol": 3.57, "LDA": 3.6, "HSE06": 5.12, "dielectric-dependent hybrid": 5.49}, {"member": "2 and 2", "note": "Its own record lists a doubt.", "r²SCAN+rVV10": 3.98, "PBEsol": 3.43, "LDA": 3.5, "HSE06": 5.01, "dielectric-dependent hybrid": 5.37}], "agreement": {"margin": 0.02, "all methods": {"on_each_member's_sign": {"agree": 4, "disagree": 0}, "on_each_pair's_order": {"agree": 6, "disagree": 0}}, "PBEsol against r²SCAN+rVV10": {"on_each_member's_sign": {"agree": 4, "disagree": 0}, "on_each_pair's_order": {"agree": 6, "disagree": 0}, "mean_difference": -0.537, "mean_absolute_difference_as_percent_of_the_mean_size": 13.0, "mean_absolute_difference_in_changes_between_members_as_percent_of_their_mean_size": 8.6}, "LDA against r²SCAN+rVV10": {"on_each_member's_sign": {"agree": 4, "disagree": 0}, "on_each_pair's_order": {"agree": 6, "disagree": 0}, "mean_difference": -0.495, "mean_absolute_difference_as_percent_of_the_mean_size": 12.0, "mean_absolute_difference_in_changes_between_members_as_percent_of_their_mean_size": 9.5}, "HSE06 against r²SCAN+rVV10": {"on_each_member's_sign": {"agree": 4, "disagree": 0}, "on_each_pair's_order": {"agree": 6, "disagree": 0}, "mean_difference": 1.04, "mean_absolute_difference_as_percent_of_the_mean_size": 25.1, "mean_absolute_difference_in_changes_between_members_as_percent_of_their_mean_size": 7.6}, "dielectric-dependent hybrid against r²SCAN+rVV10": {"on_each_member's_sign": {"agree": 4, "disagree": 0}, "on_each_pair's_order": {"agree": 6, "disagree": 0}, "mean_difference": 1.42, "mean_absolute_difference_as_percent_of_the_mean_size": 34.4, "mean_absolute_difference_in_changes_between_members_as_percent_of_their_mean_size": 25.7}}}, {"quantity": "1000 over the static permittivity normal to the layers", "methods_and_checks": ["DFT in VASP at 0 K, in small ordered cells, from structures that the learned potential PET-MAD proposed. Each functional has its own relaxations. A ferroelectric cell's permittivity is that of one frozen domain. So a dopant or strain that makes it more polar can lower it here, and yet raise it at room temperature, by bringing the Curie point nearer. No such permittivity has a check against measurements. Of the checks against measurements that bear on such cells, r²SCAN+rVV10 passed 2 and missed none, as the members' records say. None was of a superlattice."], "members": [{"member": "3 and 1", "note": "By formal charges, its ions' shifts give a polarisation in µC/cm² of 1.3 in r²SCAN+rVV10, 1.4 in PBEsol and 1.5 in the LDA. Its own record lists a doubt.", "r²SCAN+rVV10": 25.3, "PBEsol": 23.3, "LDA": 26.6}, {"member": "1 and 1", "note": "By formal charges, its ions' shifts give a polarisation in µC/cm² of 2.7 in r²SCAN+rVV10, 2.9 in PBEsol and 3 in the LDA. Its own record lists a doubt.", "r²SCAN+rVV10": 23.1, "PBEsol": 21.7, "LDA": 25.3}, {"member": "2 and 2", "note": "Its own record lists a doubt.", "r²SCAN+rVV10": 16.7, "PBEsol": 14.9, "LDA": 21.3}], "agreement": {"margin": 0.4, "all methods": {"on_each_member's_sign": {"agree": 3, "disagree": 0}, "on_each_pair's_order": {"agree": 3, "disagree": 0}}, "PBEsol against r²SCAN+rVV10": {"on_each_member's_sign": {"agree": 3, "disagree": 0}, "on_each_pair's_order": {"agree": 3, "disagree": 0}, "mean_difference": -1.73, "mean_absolute_difference_as_percent_of_the_mean_size": 8.0, "mean_absolute_difference_in_changes_between_members_as_percent_of_their_mean_size": 7.0}, "LDA against r²SCAN+rVV10": {"on_each_member's_sign": {"agree": 3, "disagree": 0}, "on_each_pair's_order": {"agree": 3, "disagree": 0}, "mean_difference": 2.7, "mean_absolute_difference_as_percent_of_the_mean_size": 12.4, "mean_absolute_difference_in_changes_between_members_as_percent_of_their_mean_size": 38.4}}}, {"quantity": "the permittivity between fields of ±1 MV/cm normal to the layers", "methods_and_checks": ["DFT in VASP at 0 K, in small ordered cells, from structures that the learned potential PET-MAD proposed. Each functional has its own relaxations. For such cells it has no check against measurements."], "members": [{"member": "3 and 1", "note": "Its own record lists a doubt.", "r²SCAN+rVV10": 39.5, "PBEsol": 42.6, "LDA": 37.1}, {"member": "1 and 1", "note": "Its own record lists a doubt.", "r²SCAN+rVV10": 43.6, "PBEsol": 46.3, "LDA": 39.6}, {"member": "2 and 2", "note": "Its own record lists a doubt.", "r²SCAN+rVV10": 62.0, "PBEsol": 69.9, "LDA": 47.6}], "agreement": {"margin": 1.4, "all methods": {"on_each_member's_sign": {"agree": 3, "disagree": 0}, "on_each_pair's_order": {"agree": 3, "disagree": 0}}, "PBEsol against r²SCAN+rVV10": {"on_each_member's_sign": {"agree": 3, "disagree": 0}, "on_each_pair's_order": {"agree": 3, "disagree": 0}, "mean_difference": 4.57, "mean_absolute_difference_as_percent_of_the_mean_size": 9.4, "mean_absolute_difference_in_changes_between_members_as_percent_of_their_mean_size": 23.1}, "LDA against r²SCAN+rVV10": {"on_each_member's_sign": {"agree": 3, "disagree": 0}, "on_each_pair's_order": {"agree": 3, "disagree": 0}, "mean_difference": -6.93, "mean_absolute_difference_as_percent_of_the_mean_size": 14.3, "mean_absolute_difference_in_changes_between_members_as_percent_of_their_mean_size": 53.3}}}]}